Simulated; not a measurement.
{"fragment": "RuCl4", "formula": "RuCl4", "covered_by": "I*, 4 in the cell, or 4.1 a nm²", "face": "CsCl-type RuSi(110)", "about": "Part of a network of reactions for the thermal atomic layer deposition of RuSi on itself. The slab was cut from the crystal at rev-vdW-DF2's lattice (a = 2.931 Å), and is 6.3 Å thick, with its lowest 50% of atoms held and Ru and Si outermost. In rev-vdW-DF2 it had the lowest surface energy of 8 endings of 5 low-index faces that aren't polar, each in its smallest cell, at chemical potentials midway between those of the film's equilibria with its two neighbouring solids. In rev-vdW-DF2's tests of this slab with Cl, CO and an adatom, a finer k-mesh than the energies' moved an energy of adsorption by up to 0.03 eV (1.5%), a wider cell (where the site was the same) by 0.02 eV (1.1%), and more held layers by 0.04 eV (2.2%), where the percentages are of those energies' mean size. The film is taken to be this form of the crystal, though it may grow in another, or be amorphous.", "method": "Plane-wave PAW DFT in our DFT code. rev-vdW-DF2 made the structures and vibrations, from starts that learned potentials proposed, and r²SCAN+rVV10, optB88-vdW and RPBE are single points on those structures. optB88-vdW is close kin to rev-vdW-DF2, so their agreement shows little. RPBE has no dispersion, so it binds large fragments too weakly, to the slab and to each other. A star marks what is adsorbed. Energies are electronic, with no zero-point energy unless they say so. PET-MAD ran with D3 dispersion. The slab is Ru32Si32, with its lowest 32 atoms held, in a cell of 0.97 nm² by 22.5 Å, with a dipole correction. Its k-mesh is 2×2 shifted for structures and 3×3 for energies, which are extrapolated from a Gaussian smearing of 0.2 eV. Each energy had a search for lower electronic states. rev-vdW-DF2's also tested for a magnet, and the other methods have spin only where it found one. In a bond or a structure the slab's atoms are marked (s) and the layer's (l), and z is from the slab's highest atom under the layer alone. Atoms count as bonded within 1.22 times the sum of their covalent radii plus 0.1 Å, and hollows of different stacking aren't told apart. Wavenumbers are with the slab held still, so by the reduced mass the stretch of a bond to one of its atoms is too low, by up to about half where that atom is much the lighter. The layer is held still too, so the stretch of a heavy atom's bond to one of its light atoms can be several times too low. The layer's copies are spectators, and whatever the equation names is added to them. Every structure has that same count, which stay whole on the slab but are arranged anew, and its energy is taken against the layer alone, as its own search arranged it, which needn't be the lowest way. What is added can squeeze the spectators into the rest of a small cell, which can cost more than on a wide face at this coverage. Only a metal atom that is added, bare or in a complex, may bond to spectators, and not if one of its ligands is their like. Any other bond to one counts as another species, and so as another step. Whether such a layer would form, or last at a process's temperature, isn't tested here.", "the_layer_alone_in_rev-vdW-DF2": {"copies_by_their_bonds": {"I to 2 Ru and 1 Si": 4}}, "known_errors": ["Against 9 binding energies of H, O and small molecules on Ru, Rh and Ir, derived from measurements, the mean absolute error was 0.33 eV (29% of the mean size) in rev-vdW-DF2, 0.49 (43%) in r²SCAN+rVV10, 0.33 (29%) in optB88-vdW and 0.29 (25%) in RPBE. In rev-vdW-DF2, all of them were too strong. RPBE's error is mostly that of NH₃ and two alkanes, which it binds too weakly or not at all. In rev-vdW-DF2, 7 differences between them of over 0.2 eV (0.61 on average) were 25% off, and 100% had the right sign. So rev-vdW-DF2 missed our pass mark (0.2 eV and 25%, with differences under 50% off and 85% right in sign). Trends between faces are barely tested. No measured case had a halogen, a precursor or a large ligand, or was on Mo or a compound.", "In all 26 whole reactions that were checked against tabulated enthalpies (of metal halides, carbonyls and RuO₄), all four methods put the way from the gaseous precursor to the film too far uphill, by a mean 1.6 to 1.9 eV a molecule (47% to 57% of the mean size). Their spread doesn't show this error, and how it's shared among the steps is unknown.", "That check is of clean faces. Among spectators only two values were checked, water's binding among O on Ru and CO's barrier to burning among O on Rh (with 0.44 of a layer, against the measured 0.5), and the mean absolute error was 0.18 eV (20% of the mean size) in rev-vdW-DF2, 0.33 (37%) in r²SCAN+rVV10, 0.18 (21%) in optB88-vdW and 0.27 (30%) in RPBE. These are too few for a pass.", "A lower arrangement may exist. A fragment that is no step's reactant has seldom had such a start.", "Of 161 random states and tops on covered faces, a search twice as long from another seed found one lower by over 0.1 eV for 29 (18%), by 1.12 eV at most, and only a higher one for 25. It found one for 1 of the 2 that had none.", "In 14 random cases with no spin in the narrower cells, VASP's r²SCAN+rVV10 gave the saddles' heights over their two ends within 0.008 eV of this program's on average (1.0% of their mean size), and 0.04 eV at worst."], "search": "The learned potential PET-MAD relaxed 56 starts, and then 32 changes to the lowest. The starts brought the free molecule down onto the layer or into a hole in it, or took its poses from the clean face, so a lower form may lie behind a barrier. Some were set aside, as two spectators came within bonding distance (6 starts); a spectator rose out of contact with the slab (1 start). Another learned potential relaxed the lowest again. DFT relaxed 6 of the proposed structures. The given state is from one that was taken from the path of a step.", "reaction": "RuCl4(g) → RuCl4*", "its_energy_eV": {"covered": {"rev-vdW-DF2": -2.89, "r²SCAN+rVV10": -2.97, "optB88-vdW": -2.92, "RPBE": -0.5, "range": "2.47 eV, 106% of their mean size (0.08 eV without RPBE)", "signs": "agree"}, "clean": {"rev-vdW-DF2": -4.35, "r²SCAN+rVV10": -4.6, "optB88-vdW": -4.27, "RPBE": -2.34}}, "rise_from_the_clean_face_eV": {"rev-vdW-DF2": 1.46, "r²SCAN+rVV10": 1.64, "optB88-vdW": 1.35, "RPBE": 1.84, "range": "0.49 eV, 31% of their mean size (0.29 eV without RPBE)", "signs": "agree"}, "entrance": "PET-MAD pressed the molecule through the layer onto the slab and lifted it off in several ways, and DFT relaxed only the highest point of the lowest one or two, with the height of its centre held and springs that keep its bonds from stretching far, which can raise it. A point whose layer then moved by over 0.8 Å is passed over, so the easiest way in may be lower. It lay 4.1 Å from the slab, and at -0.45 eV against the free molecule in rev-vdW-DF2. So no clear barrier over the gas was seen, but the potential may hide one further in. The layer moved by up to 0.4 Å in that relaxation, so a point further in may lie higher.", "in_rev-vdW-DF2": {"bonded": "Ru to 2 Ru and 1 Si; Cl to 1 Si; Cl to 1 Ru (×2); Ru to a spectator's I", "bonded_on_the_clean_face": "Ru to 2 Ru and 1 Si; Cl to 1 Ru (×4)", "bonds_to_the_slab_Å": {"Ru1–Si(s)": [2.44], "Ru1–Ru(s)": [2.85, 3.14], "Cl2–Si(s)": [2.26], "Cl3–Ru(s)": [2.48], "Cl4–Ru(s)": [2.4]}, "own_bonds_Å": {"Ru1–Cl2": 2.44, "Ru1–Cl3": 2.35, "Ru1–Cl4": 2.32, "Ru1–Cl5": 2.34}, "bader_charge_e": -1.22, "bader_charges_e": {"Ru1": 0.61, "Cl2": -0.59, "Cl3": -0.4, "Cl4": -0.4, "Cl5": -0.44}, "work_function_eV": {"the_layer_alone": 4.88, "with_it": 5.79}, "to_the_nearest_spectators_Å": ["Ru1–I(l) 2.74", "Cl2–I(l) 3.24", "Cl3–I(l) 3.79"], "structure_Å": "Ru1 0.00 0.00 2.34; Cl2 1.94 1.44 2.64; Cl3 -1.11 2.07 2.35; Cl4 -2.07 -1.05 2.41; Cl5 0.11 -0.11 4.68; Si(s) 0.74 -0.76 0.15; Ru(s) -1.94 -0.84 0.03; Ru(s) -0.33 1.63 0.03; Si(s) 2.23 1.60 0.41; I(l) 1.21 -2.45 2.63; I(l) 4.73 -0.18 2.26; I(l) -4.44 3.88 2.61"}, "notes": ["Each method takes the free molecule at its own lowest spin, with 0 unpaired electrons in rev-vdW-DF2, but 4 in r²SCAN+rVV10. On the surface they all began from rev-vdW-DF2's spin, so one that favours another may bind it too weakly, by up to several tenths of an eV."], "doubts": ["Some of these results are doubtful; see the notes after them."], "notes_on_the_results": {"doubts": ["In rev-vdW-DF2 1 of 6 starts of RuCl4* didn't stay as they were. The lowest of those became RuCl3* + Cl*, 0.05 eV above the given state, which may be short-lived."]}, "run_times": ["a search for a fragment's layers with the learned potential PET-MAD (74 atoms): 927 s on 16 vCPUs (AMD EPYC).", "anneals by molecular dynamics, and relaxations with a learned potential, and not DFT (68 atoms): 90 s on one shared H100.", "relaxations with a learned potential, and not DFT, 2 runs (68 to 73 atoms): 1 to 2 s each on one shared H100.", "rev-vdW-DF2 relaxation of a slab in our DFT code, 11 runs (68 to 73 atoms): 54 to 835 s each on 16 vCPUs (AMD EPYC, Intel Xeon).", "rev-vdW-DF2 single point on a slab in our DFT code, with a search for lower electronic states, 6 runs (68 to 73 atoms): 17 to 518 s each on 16 vCPUs (AMD EPYC, Intel Xeon).", "a search for a fragment's poses with the learned potential PET-MAD (69 atoms): 687 s on 16 vCPUs (AMD EPYC).", "a search for a fragment's poses among spectators with the learned potential PET-MAD (73 atoms): 400 s on 16 vCPUs (Intel Xeon).", "r²SCAN+rVV10 single point on a slab in our DFT code, with a search for lower electronic states, 4 runs (68 to 73 atoms): 111 to 378 s each on 16 vCPUs (AMD EPYC, Intel Xeon).", "optB88-vdW single point on a slab in our DFT code, with a search for lower electronic states, 4 runs (68 to 73 atoms): 44 to 72 s each on 16 vCPUs (AMD EPYC, Intel Xeon).", "RPBE single point on a slab in our DFT code, with a search for lower electronic states, 4 runs (68 to 73 atoms): 34 to 65 s each on 16 vCPUs (AMD EPYC, Intel Xeon).", "rev-vdW-DF2 force constants of an adsorbate by finite differences in our DFT code (73 atoms): 464 s on 16 vCPUs (Intel Xeon).", "rev-vdW-DF2 relaxation with a molecule's height held in our DFT code, with the learned potential PET-MAD choosing the steps, 2 runs (73 atoms): 119 to 305 s each on 16 vCPUs (AMD EPYC, Intel Xeon)."]}